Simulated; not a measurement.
{"formula": "C9H18N2O3S", "space_group": "P-1", "property": "electric field gradients and quadrupole couplings", "method": {"name": "r²SCAN+rVV10", "program": "dft", "known_error": "In our tests on 74 crystals, 83 quadrupole couplings of various elements lay typically 10% from the measured ones, and within 25% four times in five, though small ones can be far off."}, "notes": ["The gradients are for atoms at rest. Vzz is the tensor's principal value of largest size. A coupling is the size of eQVzz/h, for the isotope's tabulated quadrupole moment Q (Stone, IAEA, INDC(NDS)-0833, 2021). A site's number counts its element's sites in the structure's order.", "Our tests had no ²H, and no ¹⁴N in a molecule. Where water or a CH₃, NH₃ or NH₄ group turns, a measured coupling is an average, and can be far smaller.", "The remaining notes are on the crystal's structure and ground state.", "In a crystal of molecules, the gap in r²SCAN+rVV10 was typically 35 to 45% narrower than by G₀W₀ in our tests."], "caution": "The crystal's structure or ground state is in some doubt; see the notes after the results.", "structure": {"cell": {"a": 8.131, "b": 8.265, "c": 9.445, "alpha": 104.06, "beta": 97.82, "gamma": 110.44}, "sites": [["C", "2i", 0.0176, 0.1366, 0.1969], ["C", "2i", 0.0776, 0.2214, 0.3676], ["C", "2i", 0.142, 0.6062, 0.8507], ["C", "2i", 0.1833, 0.9238, 0.8682], ["C", "2i", 0.2804, 0.2807, 0.424], ["C", "2i", 0.1836, 0.3219, 0.838], ["C", "2i", 0.2821, 0.7584, 0.4303], ["C", "2i", 0.4084, 0.7803, 0.8307], ["C", "2i", 0.4106, 0.6147, 0.8257], ["H", "2i", -0.0411, 0.6615, 0.5984], ["H", "2i", -0.0029, 0.8774, 0.5807], ["H", "2i", 0.05, 0.017, 0.1657], ["H", "2i", 0.0036, 0.5575, 0.8618], ["H", "2i", 0.0969, 0.2317, 0.1445], ["H", "2i", 0.0424, 0.2742, 0.8433], ["H", "2i", 0.1349, 0.696, 0.4059], ["H", "2i", 0.2189, 0.9911, 0.9894], ["H", "2i", 0.3248, 0.3356, 0.5463], ["H", "2i", 0.2657, 0.0156, 0.8156], ["H", "2i", 0.3189, 0.1656, 0.3894], ["H", "2i", 0.267, 0.3177, 0.9363], ["H", "2i", 0.2007, 0.2391, 0.7368], ["H", "2i", 0.3321, 0.8997, 0.501], ["H", "2i", 0.354, 0.3853, 0.3774], ["H", "2i", 0.3399, 0.6827, 0.4861], ["H", "2i", 0.4861, 0.4386, 0.1852], ["H", "2i", 0.5092, 0.902, 0.8223], ["O", "2i", 0.2598, 0.8467, 0.1846], ["O", "2i", 0.2761, 0.5542, 0.1721], ["O", "2i", 0.4563, 0.1643, 0.7052], ["N", "2i", 0.2396, 0.771, 0.8456], ["N", "2i", 0.2427, 0.5089, 0.8369], ["S", "2i", 0.3464, 0.7489, 0.2571]], "relaxed_in": "r²SCAN+rVV10", "starting_structure": "a measured one from the Crystallography Open Database"}, "values": {"sites": {"C1": {"Vzz_1e21_V_per_m2": 0.78, "asymmetry": 0.8}, "C2": {"Vzz_1e21_V_per_m2": 0.35, "asymmetry": 0.77}, "C3": {"Vzz_1e21_V_per_m2": -2.1, "asymmetry": 0.15}, "C4": {"Vzz_1e21_V_per_m2": 4.2, "asymmetry": 0.22}, "C5": {"Vzz_1e21_V_per_m2": 0.65, "asymmetry": 0.13}, "C6": {"Vzz_1e21_V_per_m2": 4.11, "asymmetry": 0.12}, "C7": {"Vzz_1e21_V_per_m2": 1.5, "asymmetry": 0.4}, "C8": {"Vzz_1e21_V_per_m2": -2.71, "asymmetry": 0.34}, "C9": {"Vzz_1e21_V_per_m2": -2.64, "asymmetry": 0.42}, "H1": {"Vzz_1e21_V_per_m2": 2.73, "asymmetry": 0.02, "isotope": "2H", "quadrupole_coupling_size_MHz": 0.189, "highest_NQR_line_MHz": 0.143}, "H2": {"Vzz_1e21_V_per_m2": 2.72, "asymmetry": 0.02, "isotope": "2H", "quadrupole_coupling_size_MHz": 0.188, "highest_NQR_line_MHz": 0.142}, "H3": {"Vzz_1e21_V_per_m2": 2.7, "asymmetry": 0.02, "isotope": "2H", "quadrupole_coupling_size_MHz": 0.187, "highest_NQR_line_MHz": 0.141}, "H4": {"Vzz_1e21_V_per_m2": 2.52, "asymmetry": 0.13, "isotope": "2H", "quadrupole_coupling_size_MHz": 0.174, "highest_NQR_line_MHz": 0.136}, "H5": {"Vzz_1e21_V_per_m2": 2.66, "asymmetry": 0.03, "isotope": "2H", "quadrupole_coupling_size_MHz": 0.184, "highest_NQR_line_MHz": 0.139}, "H6": {"Vzz_1e21_V_per_m2": 2.57, "asymmetry": 0.11, "isotope": "2H", "quadrupole_coupling_size_MHz": 0.178, "highest_NQR_line_MHz": 0.138}, "H7": {"Vzz_1e21_V_per_m2": 2.85, "asymmetry": 0.03, "isotope": "2H", "quadrupole_coupling_size_MHz": 0.197, "highest_NQR_line_MHz": 0.149}, "H8": {"Vzz_1e21_V_per_m2": 2.69, "asymmetry": 0.06, "isotope": "2H", "quadrupole_coupling_size_MHz": 0.186, "highest_NQR_line_MHz": 0.142}, "H9": {"Vzz_1e21_V_per_m2": 2.85, "asymmetry": 0.04, "isotope": "2H", "quadrupole_coupling_size_MHz": 0.197, "highest_NQR_line_MHz": 0.15}, "H10": {"Vzz_1e21_V_per_m2": 2.52, "asymmetry": 0.09, "isotope": "2H", "quadrupole_coupling_size_MHz": 0.174, "highest_NQR_line_MHz": 0.134}, "H11": {"Vzz_1e21_V_per_m2": 2.75, "asymmetry": 0.03, "isotope": "2H", "quadrupole_coupling_size_MHz": 0.19, "highest_NQR_line_MHz": 0.144}, "H12": {"Vzz_1e21_V_per_m2": 2.78, "asymmetry": 0.09, "isotope": "2H", "quadrupole_coupling_size_MHz": 0.192, "highest_NQR_line_MHz": 0.148}, "H13": {"Vzz_1e21_V_per_m2": 2.72, "asymmetry": 0.11, "isotope": "2H", "quadrupole_coupling_size_MHz": 0.188, "highest_NQR_line_MHz": 0.146}, "H14": {"Vzz_1e21_V_per_m2": 2.65, "asymmetry": 0.03, "isotope": "2H", "quadrupole_coupling_size_MHz": 0.183, "highest_NQR_line_MHz": 0.139}, "H15": {"Vzz_1e21_V_per_m2": 2.8, "asymmetry": 0.01, "isotope": "2H", "quadrupole_coupling_size_MHz": 0.194, "highest_NQR_line_MHz": 0.146}, "H16": {"Vzz_1e21_V_per_m2": 2.81, "asymmetry": 0.03, "isotope": "2H", "quadrupole_coupling_size_MHz": 0.194, "highest_NQR_line_MHz": 0.147}, "H17": {"Vzz_1e21_V_per_m2": 2.68, "asymmetry": 0.1, "isotope": "2H", "quadrupole_coupling_size_MHz": 0.185, "highest_NQR_line_MHz": 0.144}, "H18": {"Vzz_1e21_V_per_m2": 2.69, "asymmetry": 0.1, "isotope": "2H", "quadrupole_coupling_size_MHz": 0.186, "highest_NQR_line_MHz": 0.144}, "O1": {"Vzz_1e21_V_per_m2": 12.3, "asymmetry": 0.1, "isotope": "17O", "quadrupole_coupling_size_MHz": 7.6, "highest_NQR_line_MHz": 2.27}, "O2": {"Vzz_1e21_V_per_m2": 12.4, "asymmetry": 0.07, "isotope": "17O", "quadrupole_coupling_size_MHz": 7.64, "highest_NQR_line_MHz": 2.29}, "O3": {"Vzz_1e21_V_per_m2": 12.2, "asymmetry": 0.12, "isotope": "17O", "quadrupole_coupling_size_MHz": 7.56, "highest_NQR_line_MHz": 2.26}, "N1": {"Vzz_1e21_V_per_m2": -4.07, "asymmetry": 0.12, "Vzz_axis": "at 86° to its shortest bond (to C)", "isotope": "14N", "quadrupole_coupling_size_MHz": 2.01, "highest_NQR_line_MHz": 1.57}, "N2": {"Vzz_1e21_V_per_m2": -4.06, "asymmetry": 0.01, "Vzz_axis": "at 88° to its shortest bond (to C)", "isotope": "14N", "quadrupole_coupling_size_MHz": 2.01, "highest_NQR_line_MHz": 1.51}, "S": {"Vzz_1e21_V_per_m2": -0.81, "asymmetry": 0.7, "isotope": "33S", "quadrupole_coupling_size_MHz": 1.35, "highest_NQR_line_MHz": 0.73}}}, "ground_state": {"method": "r²SCAN+rVV10", "program": "dft", "energy_above_hull_meV_per_atom": 144, "magnetic_order": "none"}, "notes_on_the_results": {"notes": ["By Löwdin's projections, N1's p orbital along the axis of Vzz holds 1.42 electrons, and the two across it 1.20 each on average; N2's p orbital along the axis of Vzz holds 1.42 electrons, and the two across it 1.20 each on average. These counts move charge from anions to cations, so they compare only between sites with like neighbours, and to about 0.03 electron. In our tests such counts followed large changes of a gradient, but not always those of about 10%.", "The remaining notes are on the crystal's structure and ground state.", "The crystal's relaxation moved far from the starting structure.", "Its volume ends 7% smaller and its cell's c ends 8% shorter than in the measured structure from which it began. The calculation leaves out thermal and zero-point expansion."]}, "run_times": {"this_property": ["r²SCAN+rVV10 single point with electric field gradients (66 atoms, 80 k-points): 28 s on 16 vCPUs (AMD EPYC).", "r²SCAN+rVV10 single point (66 atoms, 80 k-points): 40 s on 16 vCPUs (AMD EPYC).", "Together these used 18 vCPU-minutes."]}}